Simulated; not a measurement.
{"formula": "CsSrGaS3", "space_group": "Cmcm", "property": "refractive index and optical absorption", "method": {"name": "r²SCAN+rVV10 by independent particles, moved to HSE06's gap, without excitons, local fields, phonons or spin–orbit coupling", "program": "dft", "known_error": "In our tests on 54 crystals with direct gaps over 1.2 eV, it missed the refractive index measured below the gap by 3% on average, while Abbe numbers were about a quarter too high, and absorption near the edge was often only half the measured."}, "notes": ["The onsets share the error of HSE06's gap. In our tests on 150 semiconductors to which it gave 1 to 4 eV, HSE06 missed the measured gap by 0.3 eV on average, and was up to about 1 eV too narrow in ionic ones.", "The remaining notes are on the crystal's structure and ground state.", "The gap in r²SCAN+rVV10 is typically 20 to 30% too narrow, by our tests."], "values": {"refractive_index_at_long_wavelengths": 2.02, "electronic_permittivity": 4.08, "refractive_index_at_589_nm": 2.1, "refractive_index_at_589_nm_by_polarisation": {"along a": 2.12, "along b": 2.06, "along c": 2.11}, "birefringence_at_long_wavelengths": 0.047, "birefringence_at_589_nm": 0.063, "abbe_number": 17, "onset_of_direct_absorption_at_1_per_μm_eV": 2.97, "onset_above_band_gap_eV": 0.15, "onset_of_direct_absorption_at_10_per_μm_eV": 4.92, "direct_absorption_at_589_nm_per_μm": 0, "efficiency_of_an_ideal_solar_cell_0.5_μm_thick_by_direct_absorption_percent": 4.5}, "structure": {"cell": {"a": 4.076, "b": 15.369, "c": 11.512}, "sites": [["Cs", "4c", 0, 0.2667, 0.25], ["Sr", "4a", 0, 0, 0], ["Ga", "4c", 0, 0.55, 0.25], ["S", "4c", 0, 0.9574, 0.25], ["S", "8f", 0, 0.3765, 0.5838]], "relaxed_in": "r²SCAN+rVV10", "starting_structure": "a calculated one from the Open Quantum Materials Database"}, "ground_state": {"method": "r²SCAN+rVV10", "program": "dft", "energy_above_hull_meV_per_atom": 82, "magnetic_order": "none"}, "notes_on_the_results": {"notes": ["Every transition is moved up by 0.70 eV, which makes the least direct gap 2.83 eV, as in HSE06. That is also its band gap.", "The transition across r²SCAN+rVV10's least direct gap, at Γ, is forbidden or nearly so: its Kane energy 2|p|²/m is under 0.01 eV. The first transition at that point whose mean Kane energy is 1 eV or more lies 0.46 eV higher.", "Some polarisation reaches 1 per μm at 2.89 eV, and at 3.56 eV all of them do, a spread of 0.67 eV. By axis, it is first reached at 2.89 eV along a, 3.28 eV along b and 3.56 eV along c.", "Up to 10 eV, the mean ε₂, smoothed by 0.1 eV, has peaks of 6.1 at 6.4 eV and 6.4 at 8.2 eV.", "Sunlight (AM1.5G) offers 2.9 mA/cm² above the band gap of 2.83 eV, of which a film 500 nm thick on a mirror, with no reflection at its front, absorbs 1.9. With only the radiative loss of a perfect absorber with that gap, a film's efficiency would be 4.5%."]}, "run_times": {"this_property": ["HSE06 single point with band energies (12 atoms, 24 k-points, bands at 2 k-points): 25 s on 16 vCPUs (Intel Xeon).", "r²SCAN+rVV10 single point with independent-particle optics (12 atoms, 81 k-points, 124 bands, k·p interpolation between the k-points): 54 s on 4 vCPUs (Intel Xeon).", "r²SCAN+rVV10 single point with independent-particle optics (12 atoms, 81 k-points, 1 k-point for the optics, 33 empty bands): 49 s on 4 vCPUs (Intel Xeon).", "Together these used 14 vCPU-minutes."]}}